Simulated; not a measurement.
{"formula": "NbIrCuAl", "space_group": "F-43m", "property": "relaxed structure and formation energy", "method": {"name": "r²SCAN", "program": "dft", "known_error": "On alloys and other crystals with few anions or none in our tests, it missed measured formation enthalpies by 0.05 eV per atom and volumes by 1.5% on average. Its competing phases and elements may have used any of our builds. Put on one zero, their energies agreed within 0.13 meV per atom in nine of ten, but about one magnetic run in fifty ended in another state."}, "notes": ["A learned potential took the relaxation's first steps, and DFT finished it. No distortion of lower symmetry was looked for, except any that an order of spins or orbitals brings, so the crystal may be unstable against one.", "The values with spin–orbit coupling rest on a further run, with no atom moved. All the others leave it out.", "The hull is built from a list of measured and predicted phases of these elements, in the same method. Most of those were relaxed by a learned potential and then loosely by DFT, which in a few left the potential's cell as it was.", "In our tests the cohesive energies of 22 transition metals missed by 0.4 eV per atom on average, and a compound carries its elements' errors in proportion.", "The formation energy is relative to bcc Nb, fcc Ir, fcc Cu and fcc Al.", "Our list of phases has no other structure of this formula, so none was compared.", "In an intermetallic compound, boride, carbide or silicide of a transition metal, the gap in r²SCAN can be too wide as well as too narrow."], "caution": "Some of these results are doubtful; see the notes after them.", "structure": {"cell": {"a": 6.161}, "sites": [["Nb", "4a", 0, 0, 0], ["Ir", "4c", 0.25, 0.25, 0.25], ["Cu", "4d", 0.75, 0.75, 0.75], ["Al", "4b", 0.5, 0.5, 0.5]], "relaxed_in": "r²SCAN", "before_relaxation": {"source": "a calculated one from the Open Quantum Materials Database", "space_group": "F-43m", "cell": {"a": 6.198}, "sites": [["Nb", "4a", 0, 0, 0], ["Ir", "4c", 0.25, 0.25, 0.25], ["Cu", "4d", 0.75, 0.75, 0.75], ["Al", "4b", 0.5, 0.5, 0.5]]}}, "values": {"formation_energy_eV_per_atom": -0.548, "energy_above_hull_meV_per_atom": 38, "cohesive_energy_eV_per_atom": 5.81, "band_gap_eV": 0.09, "gap_is_direct": false, "least_direct_gap_eV": 1.08, "density_g_per_cm3": 10.67, "volume_Å3_per_atom": 14.62, "magnetic_order": "none", "formation_energy_with_spin_orbit_eV_per_atom": -0.545, "band_gap_with_spin_orbit_eV": 0.07, "least_direct_gap_with_spin_orbit_eV": 0.97, "dimensions_of_bonding": 3, "is_polar": false, "nearest_neighbours_Å": {"Ir–Al": 2.67, "Nb–Cu": 2.67, "Nb–Ir": 2.67}, "neighbours": {"Nb": "4 Ir at 2.67 Å, 4 Cu at 2.67 Å and 6 Al at 3.08 Å", "Ir": "4 Nb at 2.67 Å, 4 Al at 2.67 Å and 6 Cu at 3.08 Å", "Cu": "4 Nb at 2.67 Å, 4 Al at 2.67 Å and 6 Ir at 3.08 Å", "Al": "4 Ir at 2.67 Å, 4 Cu at 2.67 Å and 6 Nb at 3.08 Å"}, "lowest_mixture_of_other_formulas": [{"formula": "NbIr4Al3", "space_group": "P4/mmm", "share_of_atoms": 0.429, "formation_energy_eV_per_atom": -0.974, "structure_is_by_analogy": true}, {"formula": "NbCuAl", "space_group": "Cmcm", "share_of_atoms": 0.268, "formation_energy_eV_per_atom": -0.367, "structure_is_from": "our own calculations"}, {"formula": "Cu", "share_of_atoms": 0.161}, {"formula": "Nb3Ir", "space_group": "Pm-3n", "share_of_atoms": 0.143, "formation_energy_eV_per_atom": -0.487, "structure_is_from": "the Materials Project"}], "energy_above_that_mixture_meV_per_atom": 38}, "notes_on_the_results": {"notes": ["With a gap as narrow as this crystal's, r²SCAN can put the wrong valley lowest, as it does in Ge.", "No lower state came from starting with parallel spins.", "The band gap is indirect, from L to X. The least direct gap lies at a point near k = (0.67, 0.67, 0). Here k is in the reciprocal axes of the conventional cell."]}, "run_times": {"relaxation_and_ground_state": ["The learned potential PET-MAD, first guess at the structure, which DFT may not use (4 atoms): 11 s on 4 vCPUs (AMD EPYC).", "r²SCAN single point, 6 runs (4 atoms): from 3 s (8×8×8 k-mesh, light settings) to 7 s (8×8×8 k-mesh, spin-polarised, light settings) on 4 vCPUs (AMD EPYC), summing to 33 s.", "r²SCAN relaxation, 2 runs (4 atoms): 8 s (9×9×9 k-mesh, 4 steps) and 11 s (15×15×15 k-mesh, 2 steps) on 4 vCPUs (AMD EPYC).", "r²SCAN single point with band energies, 2 runs (4 atoms, 7×7×7 k-mesh): 4 s (bands at 20 k-points) and 7 s (bands at 74 k-points) on 4 vCPUs (AMD EPYC).", "r²SCAN+SOC single point with band energies (4 atoms, 6×6×6 k-mesh, bands at 10 k-points): 7 s on 4 vCPUs (AMD EPYC).", "Together these used 5.4 vCPU-minutes."]}}